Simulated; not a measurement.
{"series": "CH3C(CH2)NH2*, on the clean faces of conductors", "what_changes": "the face", "about": "These values are gathered from the members' own records, and the series may have further members that aren't given here. A pair of members is compared in the methods that have both. The methods disagree on it if two put it in opposite orders, each by more than any stated margin, and it's otherwise too close to tell if one is within that margin. Signs are counted likewise. A percentage is null where the mean size is within the margin. Agreement between methods doesn't show that they're right.", "quantities": [{"quantity": "the energy of CH3C(CH2)NH2(g) → CH3C(CH2)NH2*, in eV", "methods_and_checks": ["Plane-wave PAW DFT. rev-vdW-DF2 made the structures and vibrations, from starts that learned potentials proposed, and r²SCAN+rVV10, optB88-vdW and RPBE are single points on those structures. optB88-vdW is close kin to rev-vdW-DF2, so their agreement shows little, and RPBE has no dispersion, so it binds large fragments too weakly. A star marks what is adsorbed. Each fragment is alone in its cell on a clean face, where a film that grows is crowded and rough. Energies are electronic, with no zero-point energy unless they say so. Against 9 binding energies of H, O and small molecules on Ru, Rh and Ir, derived from measurements, the mean absolute error was 0.33 eV (29% of the mean size) in rev-vdW-DF2, 0.49 (43%) in r²SCAN+rVV10, 0.33 (29%) in optB88-vdW and 0.29 (25%) in RPBE. In rev-vdW-DF2, all of them were too strong. RPBE's error is mostly that of NH₃ and two alkanes, which it binds too weakly or not at all. In rev-vdW-DF2, 7 differences between them of over 0.2 eV (0.61 on average) were 25% off, and 100% had the right sign. So rev-vdW-DF2 missed our pass mark (0.2 eV and 25%, with differences under 50% off and 85% right in sign). Trends between faces are barely tested. No measured case had a halogen, a precursor or a large ligand, or was on Mo or a compound."], "members": [{"member": "Co(0001)", "rev-vdW-DF2": -1.53, "r²SCAN+rVV10": -1.63, "optB88-vdW": -1.43, "RPBE": -0.12}, {"member": "CoSi₂(110)", "rev-vdW-DF2": -1.67, "r²SCAN+rVV10": -1.9, "optB88-vdW": -1.74, "RPBE": -0.66}, {"member": "CoSi₂(111)", "rev-vdW-DF2": -1.17, "r²SCAN+rVV10": -1.41, "optB88-vdW": -1.16, "RPBE": -0.36}, {"member": "Cu(111)", "rev-vdW-DF2": -0.85, "r²SCAN+rVV10": -1.08, "optB88-vdW": -0.91, "RPBE": 0.05}, {"member": "NiAl(100)", "rev-vdW-DF2": -2.58, "r²SCAN+rVV10": -2.78, "optB88-vdW": -2.64, "RPBE": -1.59}, {"member": "NiAl(110)", "rev-vdW-DF2": -0.91, "r²SCAN+rVV10": -1.0, "optB88-vdW": -0.97, "RPBE": -0.14}, {"member": "NiSi(010)", "rev-vdW-DF2": -2.41, "r²SCAN+rVV10": -2.82, "optB88-vdW": -2.37, "RPBE": -1.21}, {"member": "NiSi(111)", "rev-vdW-DF2": -2.31, "r²SCAN+rVV10": -2.68, "optB88-vdW": -2.27, "RPBE": -1.18}, {"member": "NiSi₂(111)", "rev-vdW-DF2": -1.14, "r²SCAN+rVV10": -1.33, "optB88-vdW": -1.15, "RPBE": -0.35}, {"member": "Pt(111)", "rev-vdW-DF2": -2.05, "r²SCAN+rVV10": -2.43, "optB88-vdW": -1.98, "RPBE": -0.69}, {"member": "Rh(111)", "rev-vdW-DF2": -1.89, "r²SCAN+rVV10": -2.2, "optB88-vdW": -1.86, "RPBE": -0.57}, {"member": "β-Mo₂N(001)", "rev-vdW-DF2": -2.21, "r²SCAN+rVV10": -2.4, "optB88-vdW": -2.15, "RPBE": -0.74}, {"member": "δ-Ni₂Si(100)", "rev-vdW-DF2": -1.89, "r²SCAN+rVV10": -2.13, "optB88-vdW": -1.86, "RPBE": -0.83}, {"member": "η₂-CuAl(001)", "rev-vdW-DF2": -1.98, "r²SCAN+rVV10": -2.05, "optB88-vdW": -2.11, "RPBE": -1.01}, {"member": "θ-CuAl₂(001)", "rev-vdW-DF2": -1.82, "r²SCAN+rVV10": -2.1, "optB88-vdW": -1.89, "RPBE": -0.92}, {"member": "θ-CuAl₂(101)", "rev-vdW-DF2": -0.96, "r²SCAN+rVV10": -1.19, "optB88-vdW": -0.98, "RPBE": -0.23}], "agreement": {"margin": 0.05, "all methods but RPBE": {"on_each_member's_sign": {"agree": 16, "disagree": 0}, "on_each_pair's_order": {"agree": 107, "disagree": 4, "too_close_to_tell": 9}}, "all methods": {"on_each_member's_sign": {"agree": 15, "disagree": 0, "too_close_to_tell": 1}, "on_each_pair's_order": {"agree": 96, "disagree": 16, "too_close_to_tell": 8}}, "r²SCAN+rVV10 against rev-vdW-DF2": {"on_each_member's_sign": {"agree": 16, "disagree": 0}, "on_each_pair's_order": {"agree": 110, "disagree": 3, "too_close_to_tell": 7}, "mean_difference": -0.235, "mean_absolute_difference_as_percent_of_the_mean_size": 13.7, "mean_absolute_difference_in_changes_between_members_as_percent_of_their_mean_size": 17.4}, "optB88-vdW against rev-vdW-DF2": {"on_each_member's_sign": {"agree": 16, "disagree": 0}, "on_each_pair's_order": {"agree": 113, "disagree": 1, "too_close_to_tell": 6}, "mean_difference": -0.00625, "mean_absolute_difference_as_percent_of_the_mean_size": 3.1, "mean_absolute_difference_in_changes_between_members_as_percent_of_their_mean_size": 11.3}, "RPBE against rev-vdW-DF2": {"on_each_member's_sign": {"agree": 15, "disagree": 0, "too_close_to_tell": 1}, "on_each_pair's_order": {"agree": 101, "disagree": 12, "too_close_to_tell": 7}, "mean_difference": 1.05, "mean_absolute_difference_as_percent_of_the_mean_size": 61.5, "mean_absolute_difference_in_changes_between_members_as_percent_of_their_mean_size": 42.8}}}]}